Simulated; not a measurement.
{"formula": "HBO2", "space_group": "P2_1/c", "property": "spin–orbit splittings at the band edges", "method": {"name": "r²SCAN with spin–orbit coupling", "program": "dft", "known_error": "In our tests on 11 semiconductors with no atom heavier than tellurium, r²SCAN's split-off energies were typically 5% under the measured ones (in Carrier and Wei, arXiv:cond-mat/0403409), while its gaps are usually too narrow, and its spin splittings have had only one test against measurement (Sakano et al., arXiv:1205.3005)."}, "notes": ["The bands, and so the gap, were made self-consistent with spin–orbit coupling, with no atom moved.", "The crystal has an inversion, which with time reversal keeps every level twofold, so no band's spins are split.", "Coordinates of k are in the reciprocal axes of the conventional cell.", "The remaining notes are on the crystal's structure and ground state.", "The gap in r²SCAN+rVV10 is typically 20 to 30% too narrow, by our tests."], "values": {"r²SCAN_gap_without_the_coupling_eV": 7.28, "r²SCAN_gap_with_the_coupling_eV": 7.28, "valence_top_at": "near k = (0.4, 0.28, −0.12)", "conduction_bottom_at": "Γ", "valence_spin_splitting_meV": 0, "valence_spin_splitting_coefficient_α_eV_Å": 0, "conduction_spin_splitting_meV": 0, "conduction_spin_splitting_coefficient_α_eV_Å": 0}, "structure": {"cell": {"a": 6.716, "b": 8.848, "c": 6.809, "beta": 94.88}, "sites": [["H", "4e", 0.0672, 0.1327, 0.455], ["H", "4e", 0.1248, 0.1322, 0.0036], ["H", "4e", 0.3147, 0.0428, 0.9177], ["B", "4e", 0.1705, 0.6633, 0.9035], ["B", "4e", 0.3293, 0.0434, 0.2335], ["B", "4e", 0.4793, 0.7099, 0.7642], ["O", "4e", 0.0152, 0.7169, 1.0007], ["O", "4e", 0.183, 0.5132, 0.8604], ["O", "4e", 0.219, 0.0449, 0.0225], ["O", "4e", 0.3165, 0.7378, 0.3552], ["O", "4e", 0.3771, 0.1956, 0.2887], ["O", "4e", 0.497, 0.5587, 0.722]], "relaxed_in": "r²SCAN+rVV10", "starting_structure": "a measured one from the Crystallography Open Database"}, "ground_state": {"method": "r²SCAN+rVV10", "program": "dft", "energy_above_hull_meV_per_atom": 0, "magnetic_order": "none"}, "notes_on_the_results": {"notes": ["Without the coupling, neither edge is a threefold level that lies clear of the other bands, so no split-off energy is given.", "The remaining notes are on the crystal's structure and ground state.", "Its volume ends 5% smaller than in the measured structure from which it began. The calculation leaves out thermal and zero-point expansion."]}, "run_times": {"this_property": ["r²SCAN single point (48 atoms, 24 k-points): 20 s on 4 vCPUs (AMD EPYC).", "r²SCAN single point (48 atoms, 96 k-points): 14 s on 16 vCPUs (AMD EPYC).", "r²SCAN single point with band energies, 2 runs (48 atoms, 24 k-points): 9 s (bands at 22 k-points) and 16 s (bands at 69 k-points) on 16 vCPUs (AMD EPYC).", "r²SCAN+SOC single point with band energies (48 atoms, 24 k-points, with a search for the band edges over many further k-points): 27 s on 16 vCPUs (AMD EPYC).", "Together these used 19 vCPU-minutes."]}}